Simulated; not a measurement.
{"fragment": "H", "formula": "H", "covered_by": "H*, 25 in the cell, or 13.7 a nm²", "face": "θ-CuAl₂(001)", "about": "Part of a network of reactions for the thermal atomic layer deposition of CuAl2 on itself. The slab was cut from the crystal at rev-vdW-DF2's lattice (a = 6.044, c = 4.870 Å), and is 7.1 Å thick, with its lowest 55% of atoms held and Al outermost. In rev-vdW-DF2 it had the lowest surface energy of 29 endings of 9 low-index faces that aren't polar, each in its smallest cell, at chemical potentials midway between those of the film's equilibria with its two neighbouring solids. In rev-vdW-DF2's tests of this slab with Cl, CO and an adatom, a finer k-mesh than the energies' moved an energy of adsorption by up to 0.07 eV (5.8%), a wider cell (where the site was the same) by 0.02 eV (1.8%), and more held layers by 0.10 eV (8.0%), where the percentages are of those energies' mean size. The film is taken to be this form of the crystal, though it may grow in another, or be amorphous.", "method": "Plane-wave PAW DFT in our DFT code. rev-vdW-DF2 made the structures and vibrations, from starts that learned potentials proposed, and r²SCAN+rVV10, optB88-vdW and RPBE are single points on those structures. optB88-vdW is close kin to rev-vdW-DF2, so their agreement shows little. RPBE has no dispersion, so it binds large fragments too weakly, to the slab and to each other. A star marks what is adsorbed. Energies are electronic, with no zero-point energy unless they say so. PET-MAD ran with D3 dispersion. The slab is Al80Cu30, with its lowest 60 atoms held, in a cell of 1.83 nm² by 22.5 Å, with a dipole correction. Its k-mesh is 2×2 shifted for structures and 3×3 for energies, which are extrapolated from a Gaussian smearing of 0.2 eV. Each energy had a search for lower electronic states. rev-vdW-DF2's also tested for a magnet, and the other methods have spin only where it found one. In a bond or a structure the slab's atoms are marked (s) and the layer's (l), and z is from the slab's highest atom under the layer alone. Atoms count as bonded within 1.22 times the sum of their covalent radii plus 0.1 Å, and hollows of different stacking aren't told apart. Wavenumbers are with the slab held still, so by the reduced mass the stretch of a bond to one of its atoms is too low, by up to about half where that atom is much the lighter. The layer is held still too, so the stretch of a heavy atom's bond to one of its light atoms can be several times too low. The layer's copies are spectators, and whatever the equation names is added to them. Every structure has that same count, which stay whole on the slab but are arranged anew, and its energy is taken against the layer alone, as its own search arranged it, which needn't be the lowest way. What is added can squeeze the spectators into the rest of a small cell, which can cost more than on a wide face at this coverage. Only a metal atom that is added, bare or in a complex, may bond to spectators, and not if one of its ligands is their like. Any other bond to one counts as another species, and so as another step. Whether such a layer would form, or last at a process's temperature, isn't tested here.", "the_layer_alone_in_rev-vdW-DF2": {"copies_by_their_bonds": {"H to 2 Al": 12, "H to 1 Al": 11, "H to 1 Al and 1 Cu": 2}, "copies_under_a_slab_atom": 1, "it_rebuilds_the_face": "It moves atoms of the slab by up to about 1.4 Å."}, "known_errors": ["Against 9 binding energies of H, O and small molecules on Ru, Rh and Ir, derived from measurements, the mean absolute error was 0.33 eV (29% of the mean size) in rev-vdW-DF2, 0.49 (43%) in r²SCAN+rVV10, 0.33 (29%) in optB88-vdW and 0.29 (25%) in RPBE. In rev-vdW-DF2, all of them were too strong. RPBE's error is mostly that of NH₃ and two alkanes, which it binds too weakly or not at all. In rev-vdW-DF2, 7 differences between them of over 0.2 eV (0.61 on average) were 25% off, and 100% had the right sign. So rev-vdW-DF2 missed our pass mark (0.2 eV and 25%, with differences under 50% off and 85% right in sign). Trends between faces are barely tested. No measured case had a halogen, a precursor or a large ligand, or was on Mo or a compound.", "That check is of clean faces. Among spectators only two values were checked, water's binding among O on Ru and CO's barrier to burning among O on Rh (with 0.44 of a layer, against the measured 0.5), and the mean absolute error was 0.18 eV (20% of the mean size) in rev-vdW-DF2, 0.33 (37%) in r²SCAN+rVV10, 0.18 (21%) in optB88-vdW and 0.27 (30%) in RPBE. These are too few for a pass.", "A lower arrangement may exist. A fragment that is no step's reactant has seldom had such a start.", "Of 161 random states and tops on covered faces, a search twice as long from another seed found one lower by over 0.1 eV for 29 (18%), by 1.12 eV at most, and only a higher one for 25. It found one for 1 of the 2 that had none.", "In 14 random cases with no spin in the narrower cells, VASP's r²SCAN+rVV10 gave the saddles' heights over their two ends within 0.008 eV of this program's on average (1.0% of their mean size), and 0.04 eV at worst."], "search": "The learned potential PET-MAD relaxed 122 starts, and then 64 changes to the lowest. Some were set aside, as a spectator rose out of contact with the slab (6 starts). Another learned potential relaxed the lowest again. DFT relaxed 4 of the proposed structures.", "reaction": "0.5 H2(g) → H*", "its_energy_eV": {"covered": {"rev-vdW-DF2": -0.07, "r²SCAN+rVV10": -0.14, "optB88-vdW": -0.15, "RPBE": 0.04, "range": "0.19 eV, of values near zero (0.08 eV without RPBE)", "signs": "differ, but only by RPBE's"}, "clean": {"rev-vdW-DF2": -0.09, "r²SCAN+rVV10": -0.07, "optB88-vdW": -0.14, "RPBE": -0.03}}, "rise_from_the_clean_face_eV": {"rev-vdW-DF2": 0.02, "r²SCAN+rVV10": -0.07, "optB88-vdW": -0.01, "RPBE": 0.07, "range": "0.14 eV, of values near zero (0.09 eV without RPBE)", "signs": "differ, but only by RPBE's"}, "in_rev-vdW-DF2": {"bonded": "H to 1 Al and 1 Cu", "bonded_on_the_clean_face": "H to 1 Al", "bonds_to_the_slab_Å": {"H1–Cu(s)": [1.59], "H1–Al(s)": [1.91]}, "bader_charge_e": -0.47, "work_function_eV": {"the_layer_alone": 5.19, "with_it": 5.12}, "wavenumbers_cm-1": "332 717 1509", "to_the_nearest_spectators_Å": ["H1–H(l) 2.51", "H1–H(l) 2.85", "H1–H(l) 2.94"], "structure_Å": "H1 0.00 0.00 -0.59; Cu(s) 0.52 0.25 -2.07; Al(s) -1.07 -1.43 -1.24; H(l) -2.21 -1.09 -0.07; H(l) 1.72 -2.22 -0.09; H(l) -1.93 1.15 1.30"}, "notes": ["Some of the clean face's values are from a cell of another width."], "notes_on_the_results": {"doubts": ["H*, with the layer, moves an atom of the slab by about 1.44 Å, so it doesn't simply lie on the face as that was cut."]}, "run_times": ["a search for a fragment's layers with the learned potential PET-MAD (153 atoms): 3,264 s on 16 vCPUs (AMD EPYC).", "anneals by molecular dynamics, and relaxations with a learned potential, and not DFT (135 atoms): 103 s on one shared H100.", "relaxations with a learned potential, and not DFT, 2 runs (135 to 136 atoms): 1 to 2 s each on one shared H100.", "rev-vdW-DF2 relaxation of a slab in our DFT code, 9 runs (135 to 136 atoms): 72 to 365 s each on 16 vCPUs (AMD EPYC, Intel Xeon).", "rev-vdW-DF2 single point on a slab in our DFT code, with a search for lower electronic states, 4 runs (135 to 136 atoms): 24 to 213 s each on 16 vCPUs (AMD EPYC).", "a search for a fragment's poses with the learned potential PET-MAD (111 atoms): 78 s on 16 vCPUs (AMD EPYC).", "a search for a fragment's poses among spectators with the learned potential PET-MAD (136 atoms): 621 s on 16 vCPUs (AMD EPYC).", "r²SCAN+rVV10 single point on a slab in our DFT code, with a search for lower electronic states, 2 runs (135 to 136 atoms): 139 to 265 s each on 16 vCPUs (AMD EPYC, Intel Xeon).", "optB88-vdW single point on a slab in our DFT code, with a search for lower electronic states, 2 runs (135 to 136 atoms): 52 to 154 s each on 16 vCPUs (AMD EPYC, Intel Xeon).", "RPBE single point on a slab in our DFT code, with a search for lower electronic states, 2 runs (135 to 136 atoms): 50 to 80 s each on 16 vCPUs (AMD EPYC, Intel Xeon).", "rev-vdW-DF2 force constants of an adsorbate by finite differences in our DFT code (136 atoms): 89 s on 16 vCPUs (AMD EPYC)."]}